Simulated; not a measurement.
{"formula": "Mg3CdO4", "space_group": "Pmn2_1", "property": "band gap under pressure", "method": {"name": "r²SCAN, from cells of slightly less and more volume with the shape and atoms relaxed, at 0 K", "program": "dft", "known_error": "In our tests of r²SCAN on nine mostly stiff crystals without moments, the gap's dE/d ln V was on average 1.0 eV from the measured one and its dE/dP 7 meV per GPa, though a soft crystal's error per GPa can be many times that."}, "notes": ["The remaining notes are on the crystal's structure and ground state.", "The gap in r²SCAN is typically 20 to 30% too narrow, by our tests."], "caution": "The crystal's structure or ground state is in some doubt; see the notes after the results.", "structure": {"cell": {"a": 6.705, "b": 5.798, "c": 5.269}, "sites": [["Mg", "2a", 0, 0.1748, 0], ["Mg", "4b", 0.2488, 0.6642, 0.0006], ["Cd", "2a", 0, 0.8355, 0.5057], ["O", "2a", 0, 0.1978, 0.6256], ["O", "2a", 0, 0.8402, 0.0797], ["O", "4b", 0.2311, 0.3457, 0.127]], "relaxed_in": "r²SCAN", "starting_structure": "a calculated one from the Alexandria database"}, "values": {"gap_slope_with_pressure_meV_per_GPa": 22.9, "gap_slope_with_log_volume_eV": -2.75, "least_direct_gap_slope_with_log_volume_eV": -3.22, "hydrostatic_bulk_modulus_GPa": 120}, "ground_state": {"method": "r²SCAN", "program": "dft", "energy_above_hull_meV_per_atom": 106, "band_gap_eV": 2.77, "magnetic_order": "none"}, "notes_on_the_results": {"notes": ["With 2% less and more volume (steps of 0.02 in ln V), and the shape and atoms relaxed, the pressure changes by +2.50 and −2.30 GPa, which is a bulk modulus of 120 GPa. Each 1% of volume changes a by 0.29%, b by 0.30% and c by 0.41%.", "The r²SCAN gap changes by +55 meV when squeezed and by −55 meV when stretched, so dE/d ln V is −2.75 eV and dE/dP is 22.9 meV per GPa.", "The least direct gap changes by +65 meV when squeezed and by −64 meV when stretched, so its dE/d ln V is −3.22 eV and its dE/dP is 26.8 meV per GPa.", "The remaining notes are on the crystal's structure and ground state.", "Another structure of this formula, one built by analogy with a form of Ca₃CdO₄, in space group Cmmm, lies 29 meV per atom below the crystal."]}, "run_times": {"this_property": ["r²SCAN relaxation in a fixed cell, 8 runs (16 atoms, 200 k-points): from 11 s (1 step) to 26 s (4 steps) on 16 vCPUs (AMD EPYC), summing to 2.2 min.", "r²SCAN single point with band energies, 3 runs (16 atoms, 48 k-points, bands at 43 k-points): 18 to 22 s each on 4 vCPUs (AMD EPYC), summing to 59 s.", "Together these used 39 vCPU-minutes."]}}